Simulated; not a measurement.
{"formula": "Ti3VO8", "space_group": "C222", "property": "magnetic ordering temperature, exchange couplings and magnons", "method": {"name": "r²SCAN+U (U = 1.4 eV on Ti and 1 eV on V) fit to collinear orders' energies, with a classical Monte Carlo", "program": "The DFT code and UppASD 6.0.2", "known_error": "On oxides and fluorides with a U it was mostly too low, and came within a quarter of the measured ordering temperature for 7 of 9 in our first test but only 1 of 11 in a second, where it gave 0.1 to 2 times the measured one, and it was far too high for a ferromagnetic iodide."}, "notes": ["These values belong to the calculated collinear order, which may well not be the real one, and another order would have others.", "The couplings are from the energies of collinear orders, with the relaxed crystal held. 10 runs were made, in cells of up to 24 atoms. The k-meshes have 30 to 45 points.", "They are fitted to E = −Σ J e·e over pairs of unit vectors, so a positive J favours parallel spins. There are 5 couplings, out to 7.8 Å, which take in those of longer bonds. They have as many terms as there are energies, so nothing tests the fit.", "The Curie–Weiss temperature is much rougher than an ordering temperature, and can have the wrong sign where couplings compete.", "A coupling's neighbours are the number of such pairs that an atom of its first site has, on average.", "With the same couplings, quantum spins S would have mean-field and Curie–Weiss temperatures (S + 1)/S times as large as these classical ones.", "With a U the couplings and magnons may still be too strong. Classical spins order too low, which can hide that in the temperature.", "The remaining notes are on the crystal's structure and ground state.", "r²SCAN+U can choose the wrong magnetic order, or give one to a crystal that really has none.", "A U can give moments to a compound with one d electron that really has none, as it does the metal SrVO₃, and VO₂, whose ions really pair."], "caution": "The crystal's structure or ground state is in some doubt; see the notes after the results.", "values": {"curie_temperature_K": 2.4, "mean_field_temperature_K": 3.3, "curie_weiss_temperature_K": 3.3, "model_keeps_the_order": true, "magnon_bandwidth_meV": 3.0, "spin_wave_stiffness_meV_Å2": 8.2, "exchange_stiffness_pJ_per_m": 0.02, "mean_spins_with_what_they_induce_μB": {"V": 1.0}, "chief_couplings": [{"pair": "V–V", "distance_Å": 5.23, "neighbours": 4, "J_meV": 0.06}, {"pair": "V–V", "distance_Å": 5.33, "neighbours": 2, "J_meV": 0.07}, {"pair": "V–V", "distance_Å": 5.73, "neighbours": 2, "J_meV": 0.21}, {"pair": "V–V", "distance_Å": 7.76, "neighbours": 8, "J_meV": 0.01}, {"pair": "V–V", "distance_Å": 7.82, "neighbours": 4, "J_meV": -0.01}]}, "structure": {"cell": {"a": 5.329, "b": 9.01, "c": 5.727}, "sites": [["Ti", "2a", 0, 0, 0], ["Ti", "4k", 0.25, 0.25, 0.7541], ["V", "2d", 0, 0, 0.5], ["O", "4g", 0, 0.2217, 0], ["O", "4h", 0, 0.2113, 0.5], ["O", "8l", 0.2388, 0.0347, 0.7508]], "relaxed_in": "r²SCAN+U (U = 1.4 eV on Ti and 1 eV on V)", "starting_structure": "a calculated one from the Alexandria database"}, "ground_state": {"method": "r²SCAN+U", "program": "dft", "energy_above_hull_meV_per_atom": 107, "magnetic_order": "ferromagnetic", "kind_of_order_is_decided_in_this_method": false}, "notes_on_the_results": {"notes": ["All of one atom's couplings add up to: V +0.86 meV.", "In the model this order is stable against every small turn, so no spiral, canting or other order lies lower.", "The magnons are from linear spin-wave theory without anisotropy. Their stiffness is the geometric mean of three principal values that run from 5.4 to 16 meV Å².", "The remaining notes are on the crystal's structure and ground state.", "The magnetic order is undecided, since the lowest states are too close to rank with confidence.", "The gap depends on the order: in r²SCAN+U and on the same k-points, another state, with opposed spins and no net moment, has a gap that is 0.09 eV wider."]}, "run_times": {"this_property": ["r²SCAN+U single point, 8 runs (24 atoms, spin-polarised): from 29 s (30 k-points) to 38 s (36 k-points) on 4 vCPUs (AMD EPYC), summing to 4.4 min.", "r²SCAN+U single point, 2 runs (24 atoms, 45 k-points, spin-polarised): 14 to 16 s each on 16 vCPUs (AMD EPYC).", "UppASD, classical Heisenberg Monte Carlo temperature scan with the model's ground state and spin waves (1 spin and 10 couplings per cell, supercells of some thousands of spins): 18 s on 16 vCPUs (AMD EPYC).", "Together these used 30 vCPU-minutes."]}}